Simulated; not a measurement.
{"fragment": "CH2C(CH)O", "formula": "C3H3O", "face": "Ru(10-15)", "about": "Part of a network of reactions for the thermal atomic layer deposition of Ru on itself. The slab was cut from the crystal at rev-vdW-DF2's lattice (a = 2.711, c = 4.276 Å), and is 7.2 Å thick, with its lowest 50% of atoms held. It has narrow (0001) terraces, between steps of both close-packed sorts. In rev-vdW-DF2's tests of this slab with Cl, CO and an adatom, a finer k-mesh than the energies' moved an energy of adsorption by up to 0.01 eV (0.6%), a wider cell (where the site was the same) by 0.01 eV (0.6%), and more held layers by 0.13 eV (7.0%), where the percentages are of those energies' mean size.", "method": "Plane-wave PAW DFT. rev-vdW-DF2 made the structures and vibrations, from starts that learned potentials proposed, and r²SCAN+rVV10, optB88-vdW and RPBE are single points on those structures. optB88-vdW is close kin to rev-vdW-DF2, so their agreement shows little, and RPBE has no dispersion, so it binds large fragments too weakly. A star marks what is adsorbed. Each fragment is alone in its cell on a clean face, where a film that grows is crowded and rough. Energies are electronic, with no zero-point energy unless they say so. The slab is Ru80, with its lowest 40 atoms held, in a cell of 1.35 nm² by 22.5 Å, with a dipole correction. Its k-mesh is 2×2 shifted for structures and 3×3 for energies, which are extrapolated from a Gaussian smearing of 0.2 eV. Each energy had a search for lower electronic states. rev-vdW-DF2's also tested for a magnet, and the other methods have spin only where it found one. Free molecules and solids were relaxed in rev-vdW-DF2 too, in cells and meshes of their own, and each method has one cutoff for them and the slab. Atoms count as bonded within 1.22 times the sum of their covalent radii plus 0.1 Å, and hollows of different stacking aren't told apart. Wavenumbers are with the slab held still, so by the reduced mass the stretch of a bond to one of its atoms is too low, by up to about half where that atom is much the lighter.", "search": "The learned potential PET-MAD relaxed 112 starts, which were made by docking it at random sites. It then tried 64 changes to the lowest. Another learned potential relaxed 144 more starts. DFT relaxed 5 of the proposed structures.", "known_errors": ["Against 9 binding energies of H, O and small molecules on Ru, Rh and Ir, derived from measurements, the mean absolute error was 0.33 eV (29% of the mean size) in rev-vdW-DF2, 0.49 (43%) in r²SCAN+rVV10, 0.33 (29%) in optB88-vdW and 0.29 (25%) in RPBE. In rev-vdW-DF2, all of them were too strong. RPBE's error is mostly that of NH₃ and two alkanes, which it binds too weakly or not at all. In rev-vdW-DF2, 7 differences between them of over 0.2 eV (0.61 on average) were 25% off, and 100% had the right sign. So rev-vdW-DF2 missed our pass mark (0.2 eV and 25%, with differences under 50% off and 85% right in sign). Trends between faces are barely tested. No measured case had a halogen, a precursor or a large ligand, or was on Mo or a compound.", "A random 75 early fragments were searched again, about three times as hard and from another seed. In rev-vdW-DF2 that found a state over 0.1 eV lower (3% of a mean formation energy) in 6 of them, by at most 0.8 eV. The larger ones among them had had about 50 to 65 starts on PET-MAD, where later ones have 112."], "first_starts_that_became_something_else_on_PET-MAD": {"CHCH2CO*": 1, "cyclo[C(O)CH2CH]*": 1, "CHC(CH)O* + H*": 1}, "formation_energy_eV": {"reaction": "3 CH4(g) + H2O(g) → CH2C(CH)O* + 5.5 H2(g)", "rev-vdW-DF2": 2.04, "r²SCAN+rVV10": 2.22, "optB88-vdW": 2.16, "RPBE": 3.59, "range": "1.55 eV, 62% of their mean size (0.18 eV without RPBE)", "signs": "agree"}, "in_rev-vdW-DF2": {"bonded": "C to 3 Ru; H to 1 Ru; C to 2 Ru; C to 1 Ru; O to 1 Ru", "bonds_to_the_slab_Å": {"C1–Ru(s)": [2.1, 2.1, 2.15], "H2–Ru(s)": [1.8], "C3–Ru(s)": [2.38, 2.44], "C4–Ru(s)": [2.15], "O7–Ru(s)": [1.99]}, "own_bonds_Å": {"C1–H2": 1.23, "C1–C3": 1.5, "C3–C4": 1.44, "C4–H5": 1.1, "C4–H6": 1.09, "C3–O7": 1.34}, "bader_charge_e": -0.96, "bader_charges_e": {"C1": -0.45, "H2": 0.0, "C3": 0.54, "C4": -0.17, "H5": 0.06, "H6": 0.05, "O7": -1.0}, "work_function_eV": {"clean": 4.87, "with_it": 4.86}, "d_band_centre_of_the_bonded_atoms_when_clean_eV": -1.45, "largest_move_of_a_slab_atom_Å": 0.1, "wavenumbers_cm-1": "141 194 253 345 387 401 427 514 584 603 673 860 872 939 1171 1239 1362 1390 1809 2997 3085", "poses_and_their_eV_above_it_on_the_structures_mesh": [["C to 3 Ru; H to 1 Ru; C to 2 Ru; C to 1 Ru; O to 1 Ru", 0.0], ["C to 2 Ru; C to 1 Ru; O to 2 Ru", 0.07], ["C to 3 Ru; C to 1 Ru; O to 2 Ru", 0.08], ["C to 2 Ru; C to 1 Ru; O to 1 Ru", 0.34], ["C to 2 Ru (×2); C to 1 Ru; H to 1 Ru; O to 1 Ru", 0.43]], "structure_Å": "C1 0.00 0.00 0.10; H2 -1.01 -0.07 0.80; C3 1.07 0.06 1.14; C4 1.61 -1.14 1.73; H5 2.27 -1.00 2.59; H6 0.95 -2.01 1.77; O7 1.46 1.27 1.58; Ru(s) 0.14 1.41 -1.45; Ru(s) 0.43 -1.35 -1.46; Ru(s) -1.98 -0.22 -0.71; Ru(s) 2.45 1.64 -0.10; Ru(s) 2.74 -1.11 -0.10"}, "run_times": ["a search for a fragment's poses with the learned potential PET-MAD (87 atoms): 420 s on 16 vCPUs (AMD EPYC).", "relaxations with a learned potential, and not DFT (87 atoms): 22 s on one shared H100.", "rev-vdW-DF2 relaxation of a slab, 6 runs (80 to 87 atoms): 45 to 245 s each on 16 vCPUs (AMD EPYC, Intel Xeon).", "rev-vdW-DF2 single point on a slab, with a search for lower electronic states, 4 runs (80 to 87 atoms): 29 to 507 s each on 16 vCPUs (AMD EPYC).", "r²SCAN+rVV10 single point on a slab, with a search for lower electronic states, 2 runs (80 to 87 atoms): 156 to 413 s each on 16 vCPUs (AMD EPYC).", "optB88-vdW single point on a slab, with a search for lower electronic states, 2 runs (80 to 87 atoms): 54 to 73 s each on 16 vCPUs (AMD EPYC).", "RPBE single point on a slab, with a search for lower electronic states, 2 runs (80 to 87 atoms): 37 to 208 s each on 16 vCPUs (AMD EPYC, Intel Xeon).", "rev-vdW-DF2 force constants of an adsorbate by finite differences in the DFT code, 2 runs (87 atoms): 323 to 486 s each on 16 vCPUs (AMD EPYC)."]}